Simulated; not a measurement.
{"formula": "Cu3Bi", "space_group": "Pm-3m", "property": "optical response and colour of a metal", "method": {"name": "r²SCAN", "program": "dft", "known_error": "In our tests on 21 metals, its reflectance near 633 nm missed the measured one by 4 percentage points in the median, but by 19 to 28 in copper, TiN and AuAl₂, and in an earlier test by 38 in VN."}, "notes": ["The spectrum is that of independent particles, without local fields or spin–orbit coupling. The free electrons' damping isn't calculated, but taken as 0.1 eV. The transitions between bands are smeared by 0.1 eV, and their lifetimes, which would smooth peaks and dips, are left out.", "A reflectance is a flat surface's at normal incidence, and the colour is that of its mirror reflection in daylight. They and ε are means over polarisations. The film is free-standing and has that mean ε, and the sunlight is AM1.5G. The sphere is far smaller than the wavelength, and a value for a range is a mean over photon energy. The dip is the lowest clear local minimum from 390 to 750 nm, and its place is only rough.", "r²SCAN puts the filled d bands of Cu too high, so any transitions from them begin too low, in a true metal by some tenths of an eV.", "The lowest plasmon is taken as the first energy at which ε₁ rises through zero with an ε₂ under 2, or under 5 if that zero is sharp. The strongest peak of energy loss can lie far higher. Over 8 eV ε₁ often grazes zero, so the plasmon can be many eV wide, and another zero could have counted. Its energy hasn't been tested against measurement."], "caution": "The crystal's structure or ground state is in some doubt; see the notes after the results.", "values": {"unscreened_plasma_energy_of_free_electrons_eV": 7.97, "lowest_plasmon_eV": 14.79, "interband_onset_eV": null, "reflectance_percent": {"450 nm": 62, "550 nm": 62, "633 nm": 60, "650 nm": 59}, "permittivity_at_633_nm": {"ε1": -4.4, "ε2": 23}, "dip_in_reflectance": {"wavelength_nm": 720, "reflectance_percent": 55}, "interband_ε2": {"0.5 eV": 28, "0.75 eV": 23, "1 eV": 8.4, "1.25 eV": 6.9, "1.5 eV": 11, "2 eV": 22, "3 eV": 14, "5 eV": 6.3}, "plasmonic_quality_−ε1/ε2_at_633_nm": 0.19, "colour_CIELAB": {"L*": 82, "a*": 0, "b*": -1, "C*": 1}, "sunlight_absorbed_by_an_opaque_piece_percent": 29, "daylight_through_a_10_nm_film_percent": 20, "absorption_of_a_small_sphere_in_water_um2_per_um3": {"400 to 700 nm": 14, "700 to 1350 nm": 5.4}, "mean_interband_ε2_from_800_to_2500_nm": 14}, "structure": {"cell": {"a": 3.968}, "sites": [["Cu", "3c", 0, 0.5, 0.5], ["Bi", "1a", 0, 0, 0]], "relaxed_in": "r²SCAN", "starting_structure": "a guess, made by putting other elements into a known structure and scaling its cell"}, "ground_state": {"method": "r²SCAN", "program": "dft", "energy_above_hull_meV_per_atom": 296, "magnetic_order": "none"}, "notes_on_the_results": {"notes": ["With the transitions between bands, the lowest plasmon lies at 14.79 eV, where the mean ε₁ rises through zero and ε₂, with the free electrons' part, is 0.65.", "Up to 8 eV, the mean ε₂ of the transitions between bands has a local peak of 22 at 2.0 eV. It is already over 1 at 0.3 eV, the lowest energy that is looked at, so no onset is given. A clear window, in which it stays under 1 just above the plasmon, is looked for only where the plasmon lies under 5 eV.", "Between 0.5 and 5 eV, a small sphere of it in water absorbs with its most prominent peak at 1.59 eV, where its cross-section for each volume is 11 μm² per μm³ and ε is −6.3 + 14i. By 5 eV that cross-section has risen further, to 80. The sphere's plasmon needs ε₁ near −3.5 and a small ε₂.", "The remaining notes are on the crystal's structure and ground state.", "Another structure of this formula, one built by analogy with a form of Cu₃P, in space group P-3m1, lies 182 meV per atom below the crystal."]}, "run_times": {"this_property": ["r²SCAN single point with independent-particle optics (4 atoms, 11×11×11 k-mesh, 57 bands, k·p interpolation between the k-points): 22 s on 4 vCPUs (AMD EPYC)."]}}